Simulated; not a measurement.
{"formula": "FeVSbO6", "space_group": "P4_2nm", "property": "refractive index and optical absorption", "method": {"name": "r²SCAN+U by independent particles, moved to HSE06's gap, without excitons, local fields, phonons or spin–orbit coupling", "program": "dft", "known_error": "We have no test on magnets, and in our tests on 54 other crystals with direct gaps over 1.2 eV, it missed the refractive index measured below the gap by 3% on average."}, "notes": ["In a magnet one shift for all transitions is crude, and those within an ion's own shell, which colour many such crystals, are missing. If p, d or f levels of Sb form a band edge, spin–orbit coupling mixes them, which can brighten a weak or forbidden transition, though not one that parity forbids.", "The onsets share the error of HSE06's gap. In our tests on 44 magnetic insulators of 3d metals, HSE06 missed the measured gap, mostly an edge of absorption, by 0.7 eV on average, and was usually too wide.", "The remaining notes are on the crystal's structure and ground state.", "In our tests on oxides, the gap in r²SCAN with a U missed measured ones by 0.5 eV on average, and was about as often too wide as too narrow.", "r²SCAN+U can choose the wrong magnetic order, or give one to a crystal that really has none."], "structure": {"cell": {"a": 4.574, "c": 9.153}, "sites": [["Fe", "2a", 0, 0, 0], ["V", "2a", 0, 0, 0.3317], ["Sb", "2a", 0, 0, 0.6643], ["O", "4c", 0.1916, 0.1916, 0.4941], ["O", "4c", 0.1951, 0.1951, 0.1679], ["O", "4c", 0.2044, 0.2044, 0.8276]], "relaxed_in": "r²SCAN+U (U = 2.5 eV on Fe and 1 eV on V)", "starting_structure": "a calculated one from the Materials Project"}, "values": {"refractive_index_at_long_wavelengths": 2.26, "electronic_permittivity": 5.1, "refractive_index_at_589_nm": 2.36, "refractive_index_at_589_nm_by_polarisation": {"across c": 2.33, "along c": 2.43}, "birefringence_at_long_wavelengths": 0.099, "birefringence_at_589_nm": 0.102, "abbe_number": 16, "onset_of_direct_absorption_at_1_per_μm_eV": 3.24, "onset_above_band_gap_eV": 0.14, "onset_of_direct_absorption_at_10_per_μm_eV": 3.73, "direct_absorption_at_589_nm_per_μm": 0, "efficiency_of_an_ideal_solar_cell_0.5_μm_thick_by_direct_absorption_percent": 2.3}, "ground_state": {"method": "r²SCAN+U", "program": "dft", "energy_above_hull_meV_per_atom": 0, "magnetic_order": "antiferromagnetic"}, "notes_on_the_results": {"notes": ["Every transition is moved up by 1.43 eV, which makes the least direct gap 3.10 eV, as in HSE06. That is also its band gap.", "The transition across r²SCAN+U's least direct gap is forbidden or nearly so: its Kane energy 2|p|²/m is under 0.01 eV. The first transition at that point whose mean Kane energy is 1 eV or more lies 2.20 eV higher.", "The polarisations' onsets lie close together: their spread, from where one reaches 1 per μm to where all do, is 0.01 eV.", "Up to 10 eV, the mean ε₂, smoothed, has peaks of 5.9 at 5.2 eV and 5.6 at 7.7 eV.", "Sunlight (AM1.5G) offers 1.4 mA/cm² above the band gap of 3.10 eV, of which a film 500 nm thick on a mirror, with no reflection at its front, absorbs 0.9. With only the radiative loss of a perfect absorber with that gap, a film's efficiency would be 2.3%."]}, "run_times": {"this_property": ["HSE06 single point with band energies (36 atoms, 32 k-points, bands at 3 k-points, spin-polarised): 2.3 min on 32 vCPUs (AMD EPYC).", "r²SCAN+U single point with independent-particle optics, 2 runs (36 atoms, 100 k-points, spin-polarised): 48 s (1 k-point for the optics, 88 empty bands) and 20 min (131 empty bands) on 16 vCPUs (AMD EPYC).", "Together these used 6.7 vCPU-hours."]}}